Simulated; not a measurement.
{"formula": "Ba7Zr(BO3)6", "space_group": "R-3", "property": "point defect", "of": {"defect": "La on Ba's site", "site": ["Ba", "3a", 0, 0, 0]}, "method": {"name": "r²SCAN supercell at one k-point, searched from several starting structures in PBEsol, relaxed in VASP, given its energies by single points in our DFT code, corrected for its size, and set against HSE06's band edges", "program": "VASP 6.6.1 for the supercells' structures, with our DFT code for their energies, our DFT code for the band edges and the permittivity, and pydefect 0.10.1 for the correction", "known_error": "Twenty donors' levels were 0.15 eV from measured ones on average, but the seven deeper than 0.1 eV were 0.4 off and the worst 1.4; formation energies were 0.5 eV off for Schottky and Frenkel pairs, nearly all in halides, and a like calculation of neutral oxygen vacancies was 0.8 eV off. All those tests but the oxygen vacancies' had VASP's energies for the supercells, and not our DFT code's. The cells weren't relaxed again in our DFT code, which would usually change the energies only slightly. A capture's relaxation and emission peak are more sensitive to that."}, "notes": ["Charges from +1 to −1 were calculated, in a supercell of 64 atoms whose images lie 10.0 Å apart. There, at one mean-value k-point, away from Γ, VASP relaxed twelve defect structures with PBEsol, and then, with r²SCAN, the best at each charge that the defect held. A relaxation stops, often at its first step in the second functional, once it is predicted to gain under 4 meV more in the first or 8 meV in the second, and that gain is counted. One that runs out of steps may have up to 50 meV left. The size correction (after Kumagai and Oba) uses a static permittivity of 12.1 to 12.5 by axis. Of two sites it is on the one that is lowest at a charge of +1, by 0.45 eV in PBEsol. Its other charges were started only there, and on another site its levels may differ.", "Where La has a partly filled d or f shell, its levels are less sure, since r²SCAN misplaces such a shell.", "The remaining notes are on the crystal's structure and ground state.", "The gap in r²SCAN is typically 20 to 30% too narrow, by our tests."], "caution": "Some of these results are doubtful; see the notes after them.", "values": {"host_band_gap_eV": 5.74, "stable_charges": [1, 0], "further_charges_may_be_stable": true, "transition_levels": [{"charges": "+1/0", "above_valence_band_eV": 4.34, "below_conduction_band_eV": 1.4, "kind": "electron localised at the defect"}], "formation_energy_with_fermi_level_at_valence_band_top_eV": {"+1": -3.64, "0": 0.7}, "formation_energy_with_fermi_level_in_mid_gap_eV": -0.77, "growth_for_these_energies": {"favours_the_defect": "most", "chemical_potentials_from_elements_at_0_K_eV": {"La": -2.7, "Ba": -1.75}, "in_equilibrium_with": ["solid Ba₃(BO₃)₂ from our own calculations", "solid ZrB₂ from the Materials Project", "solid LaBO₃ from the Materials Project", "solid BaZrO₃ from the Materials Project"]}, "unpaired_electrons": {"+1": 0, "0": 1}, "capture_of_a_carrier": {"charge_before": 0, "captures": "hole", "zero_phonon_line_eV": 4.34, "relaxation_energy_eV": 1.14, "mean_phonon_energy_meV": 81, "huang_rhys_factor": 14.0, "classical_barrier_to_nonradiative_capture_eV": 2.24, "emission_peak_if_radiative_eV": 3.2, "emission_width_at_300_K_eV": 0.75}}, "structure": {"cell": {"a": 13.146, "c": 9.697}, "sites": [["Ba", "3a", 0, 0, 0], ["Ba", "18f", 0.0396, 0.4667, 0.309], ["Zr", "3b", 0, 0, 0.5], ["B", "18f", 0.0583, 0.1952, 0.248], ["O", "18f", -0.0032, 0.7459, 0.7961], ["O", "18f", 0.0382, 0.1495, 0.3839], ["O", "18f", 0.0443, 0.8656, 0.1677]], "relaxed_in": "r²SCAN", "starting_structure": "a guess, made by putting other elements into another crystal's structure, and relaxing or resizing it with learned potentials"}, "ground_state": {"method": "r²SCAN", "program": "our DFT code", "energy_above_hull_meV_per_atom": 0, "magnetic_order": "none"}, "notes_on_the_results": {"notes": ["Aligned by the mean electrostatic potential, HSE06's valence-band top lies 0.82 eV below r²SCAN's, and its conduction-band bottom 0.39 eV above r²SCAN's, whose gap is 4.53 eV with the supercell's settings. Unless it is said below, a deep level stays put while those edges move, so its depth changes by that edge's shift.", "The formation energies and levels are from single points in our DFT code with r²SCAN, at the same k-point, on the structures that VASP relaxed: the perfect cell's and the defect's at charges of +1 and −1, and also as the trapped electron distorts it. The elements' energies are our DFT code's too, as the chemical potentials are. The structures, the spins, the orbitals that decide which states count and the relaxation that follows a capture are VASP's. So are r²SCAN's own gap and band edges above, and the energy by which the perfect crystal traps a carrier, which therefore compares only roughly with the energies here.", "At the level (+1/0) the electron is localised on a single Zr (one with 6 O neighbours). Its energy is taken from the orbital that it fills, in the distorted cell with that orbital empty, since r²SCAN would spread it out, and moves with the conduction-band bottom from r²SCAN to HSE06. It isn't known whether the defect can turn negative, since no starting structure put a second electron into the first one's distortion.", "At a charge of +1, it has 6 O at 2.43 Å, where Ba had 6 O at 2.67 Å. At a charge of 0 the defect has the localised electron. 84% of its orbital is on one Zr. The Zr's 6 bonds to O, of 2.11 Å, lengthen by between 0.01 and 0.13 Å.", "At a charge of 0 the defect can capture a hole from the valence-band top, which frees 4.34 eV. The atoms then move, by 2.7 amu^½ Å in mass-weighted distance, and give 1.14 eV to phonons, so the emission peaks at 3.20 eV. Of that relaxation, 0.34 eV is the correction for the cell's size, mostly for the ions' polarisation beyond it. The motion and its forces are only those within the cell. By the forces that set off that motion, the phonons' mean energy is 81 meV, and so the Huang–Rhys factor is 14. That makes the band 0.72 eV wide at half its height in the cold, and 0.75 eV at 300 K. The two states' parabolas cross 2.2 eV up, which is the classical barrier to capture without light. Any error in HSE06's gap passes into these energies. Stiff modes rule the phonons' mean energy, so the Huang–Rhys factor is a lower bound. The hole is taken from its band's edge, though by this method it first traps itself in this crystal, by 0.95 eV, which would lower the zero-phonon line by as much. In our tests in GaN, this method's emission peaks were 0.15 to 0.9 eV too low.", "These further numbers aren't settled. A state at a charge of −1 isn't counted, since this method can't put a further, loosely held electron on the same footing as the trapped first one. If it is counted, then by r²SCAN's own states, at +1 and −1, without the trapped one, (+1/−1) lies 0.40 eV below the conduction-band bottom.", "By this method an electron also traps itself in the perfect crystal, by 1.09 eV, so no more than the rest of its depth binds it to the defect.", "O₂ is taken as no richer than at 1000 K and 1 bar, and all else is at 0 K. With the Fermi level less than 3.64 eV above the valence-band top its energy is below zero, so it would form until it had pushed the Fermi level back.", "Only the nearest neighbours are listed, so longer bonds may be left out. HSE06 often makes so wide a gap too narrow, by a few tenths of an eV or, in the widest, by over 2 eV, so levels may lie further from one edge or both than is given, and one just inside the true gap may be missed. The edges' error also passes into the formation energies of charged states, and of those with a shallow or localised carrier."]}, "run_times": {"this_property": ["Our DFT code, r²SCAN single point (32 atoms, 3×3×3 k-mesh): 19 s on 4 vCPUs (Intel Xeon).", "Our DFT code, HSE06 single point with band energies (32 atoms, 3×3×3 k-mesh, bands at 1 k-point): 2.6 min on 16 vCPUs (AMD EPYC).", "Our DFT code, r²SCAN single point with band energies (32 atoms, 54 k-points, bands at 4 k-points): 10 s on 16 vCPUs (AMD EPYC).", "Our DFT code, r²SCAN DFPT Γ-point phonons, permittivity and Born charges with their ground state (32 atoms, 3×3×3 k-mesh, further k-points of its own for the field's response): 58 s on 16 vCPUs (AMD EPYC).", "pydefect, finite-size charge corrections, 16 runs: 1 to 4 s each on 4 vCPUs, summing to 40 s.", "Our DFT code, r²SCAN single point, 4 runs (64 atoms, 1 k-point): from 15 s to 94 s (both of those: charged cell) on 4 vCPUs (Intel Xeon), summing to 2.8 min.", "Our DFT code, r²SCAN single point with band energies (32 atoms, 54 k-points, bands at 12 k-points): 86 s on 4 vCPUs (Intel Xeon).", "Its runs, timed or not, include those on the perfect crystal, and any on an element, but not those behind its hull of competing phases."]}}